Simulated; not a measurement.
{"formula": "DyCu3Fe4O12", "space_group": "Im-3", "property": "lattice thermal conductivity", "of": {"temperature_K": 300}, "method": {"name": "the phonons' Boltzmann equation with three-phonon, four-phonon and isotope scattering but none by spins, and wave-like tunnelling between branches, on forces from r²SCAN+U", "program": "Our DFT code, phono3py 4.13 and FourPhonon 1.3, with our own scripts for the force constants and the isotopes' scattering", "known_error": "In our test of r²SCAN near 300 K on 44 crystals that are bonded in three dimensions, it lay typically 13% above single crystals' measured values and 50% above polycrystals', and one in ten was off by a factor of 2. None of those was a metal or a magnet, or held hydrogen. Our tests used an earlier version of our scripts."}, "notes": ["The conductivity is a mean over directions, for the perfect lattice as it is at 0 K, whether or not that survives to this temperature.", "The force constants were fitted to the forces in 26 randomly displaced supercells, with Born charges found by perturbation theory in our DFT code with PBEsol+U, on the crystal as relaxed in that, with a U of 3.5 eV on Fe.", "The forces are those of the antiferromagnetic state that was calculated, at 0 K. Heat that the spins carry is left out, and so is their scattering of phonons. That scattering would lower the lattice's part, above all where the spins are disordered. In our test at 300 K, MnF₂, MnO and MnTe, and NiO and Fe₂O₃ with a U, came out at 0.7 to 1.4 times their measured conductivities, but Cr₂O₃ at 3.4 times.", "The strongest bonds set the cubic forces' share, which says little of a loosely held atom.", "The carriers' medians are weighted by the heat that each mode carries, and that of the free path needn't be the product of the other two. These medians follow whichever modes still carry the heat, so more scattering can raise them.", "Branches are counted from the lowest at each wavevector.", "The phonons' mesh has 343 wavevectors, and a listed mode's share of the heat is that of all its equivalent wavevectors together. The modes nearest Γ also stand for the longer waves that the mesh misses, so their shares, and those of the lowest frequencies, depend on the mesh.", "Tunnelling between branches is in the conductivity, and is left out of the shares of the heat and of the medians.", "The 4f levels of Dy, which scatter phonons and hold heat in a real crystal, are left out.", "The heat capacity and the diffusivity too are the vibrations' alone.", "Wavevectors q are in the reciprocal axes of the conventional cell.", "Our tests of these vibrations against measurement had no crystal with a partly filled 4f shell in the core.", "The remaining notes are on the crystal's structure and ground state.", "The measured crystal that matches it was made under high pressure, and may be only metastable at normal pressure.", "Dy is calculated as trivalent, with its 4f electrons held in the core, so their moment and levels are left out. Its PAW file is pslibrary's, regenerated with an added f projector that was set by agreement with VASP.", "r²SCAN binds monovalent Cu in oxides too weakly against divalent Cu and the metal, by about 0.1 eV for each Cu atom in our test against measurement. So it makes Cu₂O unstable against CuO and Cu, though the real one is stable.", "In our tests on oxides, the gap in r²SCAN with a U missed measured ones by 0.5 eV on average, and was about as often too wide as too narrow.", "r²SCAN+U can choose the wrong magnetic order, or give one to a crystal that really has none."], "structure": {"cell": {"a": 7.361}, "sites": [["Dy", "2a", 0, 0, 0], ["Cu", "6b", 0, 0.5, 0.5], ["Fe", "8c", 0.25, 0.25, 0.25], ["O", "24g", 0, 0.1646, 0.3082]], "relaxed_in": "r²SCAN+U (U = 2.5 eV on Fe)", "starting_structure": "a measured one from the Crystallography Open Database"}, "values": {"conductivity_W_per_m_K": 3.1, "isotopically_pure_conductivity_W_per_m_K": 3.1, "conductivity_in_100_nm_grains_W_per_m_K": 2.5, "frequency_below_which_heat_is_carried_in_100_nm_grains_cm-1": {"50%": 121, "90%": 466}, "percent_of_heat_by_the_lowest_three_branches_in_100_nm_grains": 30, "lattice_thermal_diffusivity_mm2_per_s": 0.97, "isochoric_heat_capacity_MJ_per_m3_K": 3.18, "heat_carriers": {"median_free_path_nm": 4.6, "median_speed_km_per_s": 3.0, "median_lifetime_ps": 1.5, "percent_of_heat_capacity_that_carries_half_the_heat": 1.4}, "frequency_below_which_heat_is_carried_cm-1": {"50%": 102, "90%": 360}, "percent_of_heat_by_frequency_cm-1": {"0 to 100": 48, "100 to 200": 27, "200 to 300": 14, "300 to 400": 3, "400 to 500": 2, "500 to 600": 6, "over 600": 1}, "percent_of_heat_by_branch": {"1": 8, "2": 31, "3": 5, "4": 7, "5": 7, "6": 8, "7 to 60": 34}, "modes_that_carry_the_most_heat": [{"branch": 2, "at": "q = (1/7, 1/7, 0)", "equivalent_wavevectors": 12, "frequency_cm-1": 36, "speed_km_per_s": 3.8, "lifetime_ps": 35, "percent_of_heat": 26.1}, {"branch": 1, "at": "q = (1/7, 1/7, 0)", "equivalent_wavevectors": 12, "frequency_cm-1": 33, "speed_km_per_s": 3.0, "lifetime_ps": 8.5, "percent_of_heat": 4.2}, {"branch": 6, "at": "q = (2/7, 1/7, 1/7)", "equivalent_wavevectors": 24, "frequency_cm-1": 121, "speed_km_per_s": 6.3, "lifetime_ps": 1.3, "percent_of_heat": 4.2}, {"branch": 3, "at": "q = (1/7, 1/7, 0)", "equivalent_wavevectors": 12, "frequency_cm-1": 62, "speed_km_per_s": 4.8, "lifetime_ps": 3.0, "percent_of_heat": 3.6}, {"branch": 2, "at": "q = (2/7, 0, 0)", "equivalent_wavevectors": 6, "frequency_cm-1": 50, "speed_km_per_s": 3.4, "lifetime_ps": 9.6, "percent_of_heat": 2.4}, {"branch": 1, "at": "q = (2/7, 0, 0)", "equivalent_wavevectors": 6, "frequency_cm-1": 50, "speed_km_per_s": 3.3, "lifetime_ps": 7.5, "percent_of_heat": 1.8}, {"branch": 2, "at": "q = (2/7, 1/7, 1/7)", "equivalent_wavevectors": 24, "frequency_cm-1": 56, "speed_km_per_s": 2.5, "lifetime_ps": 2.9, "percent_of_heat": 1.4}, {"branch": 6, "at": "q = (2/7, 0, 0)", "equivalent_wavevectors": 6, "frequency_cm-1": 104, "speed_km_per_s": 6.0, "lifetime_ps": 1.6, "percent_of_heat": 1.2}], "heat_capacity_weighted_anharmonic_linewidth_percent_of_frequency": 3.2, "cubic_forces_at_classical_thermal_displacements_percent_of_harmonic": 14, "four_phonon_percent_of_heat_carrying_phonons_scattering": 12, "tunnelling_percent_of_conductivity": 19}, "ground_state": {"method": "r²SCAN+U", "program": "our DFT code", "energy_above_hull_meV_per_atom": 24, "magnetic_order_without_4f_moments": "antiferromagnetic"}, "notes_on_the_results": {"notes": ["The isotopes' scattering is by Tamura's formula, with each atom's density of modes from our own sum over 16,666 wavevectors, in place of phono3py's widths. The Boltzmann equation's time includes two further solutions that were made as checks.", "The conductivity may not be converged, since in the relaxation-time approximation it changes by 14% between a coarser mesh of phonons and this one.", "The conductivity would be 12% higher without four-phonon scattering, and 1% higher in the relaxation-time approximation.", "Our own correction for the longest sound waves, which phono3py's mesh samples poorly, gives 13% of the conductivity.", "The grains' walls are taken to scatter every phonon. The conductivity in grains includes 0.59 W/(m K) of tunnelling, which was calculated again with the walls' scattering added to the modes' widths.", "Tunnelling isn't calculated again for the mean values without four-phonon scattering and with one isotope of each element, but is held at 0.59 W/(m K).", "By the fitted force constants, the lowest optical mode at Γ is 60 cm⁻¹, with 67% of its kinetic energy on Dy, 13% on Fe, 11% on O and 10% on Cu; and the lowest mode of the waves that double the cell, at N, is 57 cm⁻¹, moving the atoms mostly across the wavevector, with 89% of its kinetic energy on Dy. A mode can be low because its atoms are heavy, so these shares needn't show which atom is held most loosely.", "A separate calculation of its harmonic spectrum, by frozen waves, found no imaginary mode at its own wavevectors."]}, "run_times": {"this_property": ["Drawing of randomly displaced supercells: 3 s on 4 vCPUs (AMD EPYC).", "Our DFT code, r²SCAN+U single point, 30 runs (spin-polarised): from 65 s (120 atoms, 2×2×2 k-mesh) to 7.1 min (200 atoms, 12 k-points) on 16 vCPUs, summing to 65 min.", "Our DFT code, PBEsol+U single point (40 atoms, 3×3×3 k-mesh, spin-polarised): 20 s on 4 vCPUs (AMD EPYC).", "Our DFT code, PBEsol+U single point, 2 runs (40 atoms, spin-polarised): 14 s (5×5×5 k-mesh) and 24 s (128 k-points) on 16 vCPUs (AMD EPYC).", "Our DFT code, PBEsol+U relaxation (40 atoms, 54 k-points, spin-polarised, 6 steps): 58 s on 16 vCPUs (AMD EPYC).", "Our DFT code, PBEsol+U single point with band energies, 2 runs (40 atoms, 5×5×5 k-mesh, spin-polarised): 22 s (bands at 9 k-points) and 32 s (bands at 37 k-points) on 16 vCPUs (AMD EPYC).", "Our DFT code, PBEsol+U DFPT permittivity and Born charges with their ground state (40 atoms, 5×5×5 k-mesh, 8×8×8 k-mesh for the field's response in a reduced basis, spin-polarised): 9.4 min on 32 vCPUs (AMD EPYC).", "phono3py and FourPhonon, phonon Boltzmann transport with three-phonon scattering and randomly sampled four-phonon processes, after a fit of force constants to given forces (20 atoms, 343 three-phonon q-points): 2.6 min on 16 vCPUs (AMD EPYC).", "Together these used 24 vCPU-hours."]}}